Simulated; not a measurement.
{"formula": "SrMn2O4", "space_group": "Pbcm", "property": "orbital make-up of the electronic states", "method": {"name": "r²SCAN+U (U = 1.7 eV on Mn), with Löwdin's projections of the states", "program": "our DFT code", "known_error": "In our tests on eleven compounds of Cr to Ni, VASP's U, which acts on other orbitals than our DFT code's, gave the d states 1 to 9 points more of the valence edge, in one made the lowest empty state another band's, and moved the d states' centre up by up to 0.4 eV and the anion's p down by up to 0.6 in the five where those were compared, while another choice of orbitals often changes a share by 10 to 60% of itself."}, "notes": ["Our DFT code projects the states on free atoms' orbitals, made orthogonal by Löwdin's method, and our own script averages over energy, so counts and shares are approximate.", "A shell's centre is the mean energy of the middle 80% of its filled states, over all its element's atoms, and its marks are the means around their 10% and 90% points. Its count includes its share of the bonds, so a formally empty shell has one too.", "What a shell has below the lowest energy that is counted, as in the 2s bands of N, O and F, is left out, so its count can be short.", "Energies are from the valence-band top, and states are counted down to −12 eV. A shell may have gaps between its marks, so its centre is a mean and needn't be a level. Weight in a distant band can pull a mark far out, and the centre too.", "The U lowers the filled states of the shell that it acts on and raises the empty ones, so these figures depend on its size.", "The shares of the highest filled and the lowest empty state are means over any states that are degenerate with them. Those within 0.3 eV can differ, since a flatter band nearby can outweigh that state.", "The rest of the states lies in shells that aren't named, such as most elements' outer s, or in no orbital, as between the atoms. Most metals' empty p shells aren't projected on, so their neighbours' counts and shares take in part of that weight.", "The empty d shell of Sr is projected on for the shares, and not for the counts.", "The d shell of Sr is wide enough to take in part of the neighbours' states, so its weight in the filled states can be too high.", "The remaining notes are on the crystal's structure and ground state.", "In our tests on oxides, the gap in r²SCAN with a U missed measured ones by 0.5 eV on average, and was about as often too wide as too narrow.", "r²SCAN+U can choose the wrong magnetic order, or give one to a crystal that really has none."], "caution": "The crystal's structure or ground state is in some doubt; see the notes after the results.", "structure": {"cell": {"a": 3.313, "b": 10.215, "c": 9.889}, "sites": [["Sr", "4d", 0.1788, 0.1512, 0.25], ["Mn", "8e", 0.2981, 0.6084, 0.5685], ["O", "4c", 0.042, 0.25, 0], ["O", "4d", 0.3069, 0.8293, 0.25], ["O", "8e", 0.3017, 0.524, 0.1032]], "relaxed_in": "r²SCAN+U (U = 1.7 eV on Mn)", "starting_structure": "a guess, made by putting other elements into another crystal's structure, and relaxing or resizing it with learned potentials"}, "values": {"filled_shells": {"Mn 3d": {"electrons_per_atom": 4.9, "centre_eV": -2.99, "lower_mark_eV": -4.8, "upper_mark_eV": -0.6}, "O 2p": {"electrons_per_atom": 5.1, "centre_eV": -2.37, "lower_mark_eV": -4.6, "upper_mark_eV": -0.5}}, "shares_within_0.3_eV_of_the_valence_band_top_percent": {"O 2p": 63, "Mn 3d": 32, "Sr 4d": 1, "the rest": 4}, "shares_within_0.3_eV_of_the_conduction_band_bottom_percent": {"Mn 3d": 58, "O 2p": 34, "Sr 4d": 2, "the rest": 7}, "shares_of_the_highest_filled_state_percent": {"O 2p": 59, "Mn 3d": 36, "Sr 4d": 1, "the rest": 4}, "shares_of_the_lowest_empty_state_percent": {"Mn 3d": 62, "O 2p": 29, "Sr 4d": 1, "the rest": 7}}, "ground_state": {"method": "r²SCAN+U", "program": "our DFT code", "energy_above_hull_meV_per_atom": 6, "magnetic_order": "antiferromagnetic"}, "notes_on_the_results": {"notes": ["The remaining notes are on the crystal's structure and ground state.", "In rougher runs, whose k-points may differ, another magnetic order lies only 0.4 meV per Mn above the one that is given, and has a gap in r²SCAN+U that is about 0.4 eV narrower.", "The electrons with a U may settle in several states, and this is the lowest that a search found in this cell."]}, "run_times": {"this_property": ["Our DFT code, r²SCAN+U single point with density of states, 2 runs (56 atoms, 36 k-points, 324-point k-mesh for the density of states, spin-polarised): 4.3 to 4.4 min each on 16 vCPUs (AMD EPYC).", "Of these, the runs added for the analysis of the shells (methods run: r²SCAN+U) used 71 vCPU-minutes.", "Of these, the runs added for the analysis of the band edges (methods run: r²SCAN+U) used 70 vCPU-minutes.", "A calculation may also rest on runs that weren't added for it."]}}